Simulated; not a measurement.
{"formula": "CmAt3", "space_group": "R-3", "property": "band gap", "method": {"name": "HSE06, without phonons or spin–orbit coupling, but for the values that name the coupling", "program": "dft", "known_error": "We have no test on such magnets, and in our tests on four magnetic dioxides of actinides HSE06 missed the measured gap by 0.3 eV on average."}, "notes": ["That is with the moments along c, and is only an estimate, since a magnet's band edges may be other states in the two methods.", "Coordinates of k are in the reciprocal axes of the conventional cell.", "The remaining notes are on the crystal's structure and ground state.", "Nearly all the compounds of At and Cm from which the hull is built are copies of like elements' compounds, so a missing competing phase is likelier than usual.", "Spin–orbit coupling, left out unless a result names it, is strong in At. In our r²SCAN tests it raised four astatides' formation energies by 0.2 eV per At atom, lowered KAtF₄'s by as much, and narrowed the astatides' gaps by up to 0.9 eV.", "r²SCAN+rVV10 can choose the wrong magnetic order, or give one to a crystal that really has none."], "values": {"band_gap_eV": 3.25, "gap_type": "indirect", "valence_top_at": "Γ", "conduction_bottom_at": "zone-boundary point k = (0, 0.5, 1)", "least_direct_gap_eV": 3.57, "least_direct_gap_at": "zone-boundary point k = (0, 0.5, 1)", "band_gap_with_spin_orbit_eV": 2.23}, "structure": {"cell": {"a": 7.752, "c": 21.478}, "sites": [["Cm", "6c", 0, 0, 0.1663], ["At", "18f", 0.001, 0.3366, 0.4136]], "relaxed_in": "r²SCAN+rVV10", "starting_structure": "a guess, made by putting other elements into another crystal's structure, with its cell estimated from like compounds, by learned potentials and a fit to DFT's volumes"}, "ground_state": {"method": "r²SCAN+rVV10", "program": "dft", "energy_above_hull_meV_per_atom": 6, "band_gap_eV": 2.32, "band_gap_with_spin_orbit_eV": 1.3, "magnetic_order": "antiferromagnetic"}, "notes_on_the_results": {"notes": ["The gap with spin–orbit coupling is HSE06's, less the 1.02 eV that the coupling takes from the gap in r²SCAN+rVV10 on this structure.", "The remaining notes are on the crystal's structure and ground state.", "The crystal lies 6 meV per atom above another structure of this formula, one built by analogy with a form of CeI₃, in space group Cmcm."]}, "run_times": {"this_property": ["HSE06 single point with band energies (8 atoms, 25 k-points, bands at 3 k-points, spin-polarised): 4.1 min on 16 vCPUs (Intel Xeon)."]}}